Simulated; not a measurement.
{"formula": "CaLaZn3", "space_group": "Cmcm", "property": "surface energy and work function", "of": {"face": "(1 1 0)", "termination": "La, with Ca at 0.51 Å beneath it as cut"}, "method": {"name": "r²SCAN on a slab", "program": "dft", "known_error": "In our r²SCAN tests, work functions were 0.2 eV too low on average and up to 0.7 (37 faces of 16 crystals), and five elements' mean surface energies within 21% of measurement; compounds' are untested."}, "notes": ["The surface stress is rough: in our test on one face of a metal, it went from 0.8 to 1.9 N/m with the mesh and the thickness.", "The cut breaks 19.1 La–Zn (3.25 to 3.28 Å), 9.5 Ca–Zn (3.08 to 3.17 Å), 6.4 Ca–Ca (3.83 to 3.88 Å) and 3.2 La–La (3.88 Å) bonds per nm², for the two new faces together.", "The slab is bare and stoichiometric. A learned potential (PET-OMat) chose its cut and starting positions, from which r²SCAN relaxed it. A reconstruction may have been missed, and no other thickness was tried."], "values": {"surface_energy_J_per_m2": 0.85, "work_function_eV": 2.61, "tensile_surface_stress_averaged_over_directions_N_per_m": 0.5, "outer_atoms_move_out_from_slab_middle_A": {"La": -0.27}}, "structure": {"cell": {"a": 3.879, "b": 27.327, "c": 4.562}, "sites": [["Ca", "4c", 0, 0.2062, 0.25], ["La", "4c", 0, 0.9275, 0.25], ["Zn", "4c", 0, 0.3317, 0.25], ["Zn", "4c", 0, 0.5236, 0.25], ["Zn", "4c", 0, 0.6188, 0.25]], "relaxed_in": "r²SCAN", "starting_structure": "a calculated one from the Alexandria database", "slab": {"atoms": 30, "thickness_A": 11.5, "surface_cell": {"a": 4.56, "b": 13.8, "gamma": 90.0}}}, "ground_state": {"method": "r²SCAN", "program": "dft", "energy_above_hull_meV_per_atom": 26, "magnetic_order": "none"}, "run_times": {"this_property": ["The learned potential PET-OMat, first guess at the structure, which DFT may not use (10 atoms): 10 s on 4 vCPUs (Intel Xeon).", "The learned potential PET-OMat, screening and relaxations of candidate slabs, 3 runs (at most 112 atoms): from 53 s (1 face) to 4.3 min (15 faces) on 16 vCPUs (Intel Xeon), summing to 6.2 min.", "r²SCAN relaxation in a fixed cell, 3 runs (cell with vacuum): from 11 s (10 atoms, 80 k-points, 4 steps) to 33 s (30 atoms, 24 k-points, 6 steps) on 16 vCPUs (AMD EPYC), summing to 74 s.", "r²SCAN single point (10 atoms, 168 k-points, cell with vacuum): 29 s on 4 vCPUs (AMD EPYC).", "r²SCAN single point, 5 runs: from 13 s (10 atoms, 840 k-points) to 49 s (30 atoms, 48 k-points, cell with vacuum) on 16 vCPUs, summing to 2.2 min.", "Together these used 2.6 vCPU-hours.", "These runs were for 3 cuts of its faces together."]}}